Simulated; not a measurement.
{"formula": "Sc2Au6Zn", "space_group": "P4_2/mnm", "property": "optical response and colour of a metal", "method": {"name": "r²SCAN", "program": "dft", "known_error": "In our tests on 21 metals, its reflectance near 633 nm missed the measured one by 4 percentage points in the median, but by 19 to 28 in copper, TiN and AuAl₂, and in an earlier test by 38 in VN."}, "notes": ["The spectrum is that of independent particles, without local fields or spin–orbit coupling. The free electrons' damping isn't calculated, but taken as 0.1 eV. The transitions between bands are smeared by 0.1 eV, and their lifetimes, which would smooth peaks and dips, are left out.", "A reflectance is a flat surface's at normal incidence, and the colour is that of its mirror reflection in daylight. They and ε are means over polarisations. The film is free-standing and has that mean ε, and the sunlight is AM1.5G. The sphere is far smaller than the wavelength, and a value for a range is a mean over photon energy. The dip is the lowest clear local minimum from 390 to 750 nm, and its place is only rough.", "r²SCAN puts the filled d bands of Au too high, so any transitions from them begin too low, in a true metal by some tenths of an eV.", "The lowest plasmon is taken as the first energy at which ε₁ rises through zero with an ε₂ under 2, or under 5 if that zero is sharp. The strongest peak of energy loss can lie far higher. Over 8 eV ε₁ often grazes zero, so the plasmon can be many eV wide, and another zero could have counted. Its energy hasn't been tested against measurement."], "values": {"unscreened_plasma_energy_of_free_electrons_eV": 4.02, "least_unscreened_plasma_energy_over_polarisations_eV": 3.74, "polarisation_of_plasmon_and_onset": "along c", "lowest_plasmon_eV": 11.27, "interband_onset_eV": null, "reflectance_percent": {"450 nm": 42, "550 nm": 57, "633 nm": 67, "650 nm": 67}, "permittivity_at_633_nm": {"ε1": -11, "ε2": 16}, "dip_in_reflectance": {"wavelength_nm": 410, "reflectance_percent": 38}, "interband_ε2": {"0.5 eV": 77, "0.75 eV": 76, "1 eV": 52, "1.25 eV": 39, "1.5 eV": 26, "2 eV": 14, "3 eV": 9.3, "5 eV": 8.9}, "plasmonic_quality_−ε1/ε2_at_633_nm": 0.72, "colour_CIELAB": {"L*": 81, "a*": 2, "b*": 15, "C*": 15}, "sunlight_absorbed_by_an_opaque_piece_percent": 36, "daylight_through_a_10_nm_film_percent": 34, "width_of_hyperbolic_range_eV": 0.0, "absorption_of_a_small_sphere_in_water_um2_per_um3": {"400 to 700 nm": 22, "700 to 1350 nm": 3.9}, "mean_interband_ε2_from_800_to_2500_nm": 54}, "structure": {"cell": {"a": 8.648, "c": 4.24}, "sites": [["Sc", "4f", 0.3083, 0.3083, 0], ["Au", "4g", 0.3628, 0.6372, 0], ["Au", "8i", 0.0222, 0.6723, 0], ["Zn", "2a", 0, 0, 0]], "relaxed_in": "r²SCAN", "starting_structure": "a calculated one from the Alexandria database"}, "ground_state": {"method": "r²SCAN", "program": "dft", "energy_above_hull_meV_per_atom": 43, "magnetic_order": "none"}, "notes_on_the_results": {"notes": ["The free electrons' plasma energy is 4.02 eV (3.7 across c and 4.5 along c). The plasmon is given for light polarised along c, where the crystal conducts best. That polarisation's ε₁ first rises through zero at 2.95 eV, but with an ε₂ of 7.2 that is too damped to count as a plasmon. The lowest zero that is sharp, or has little loss, is the plasmon at 11.27 eV.", "Up to 8 eV, the mean ε₂ of the transitions between bands has a local peak of 12 at 3.8 eV. For light polarised along c, the ε₂ of the transitions between bands is already over 1 at 0.3 eV, the lowest energy that is looked at, so no onset is given. A clear window, in which it stays under 1 just above the plasmon, is looked for only where the plasmon lies under 5 eV.", "At 633 nm, depending on the polarisation, it reflects 65% across c and 70% along c, a contrast of 5 points.", "The absorption of a small sphere of it in water has no strong, clear peak between 0.5 and 5 eV, but rises to 59 μm² per μm³ by 5 eV. The sphere's plasmon needs ε₁ near −3.5 and a small ε₂.", "From 3.88 eV to 4.13 eV, ε₁ is negative for one polarisation and positive for another, and that is the widest of several such stretches. But to count as hyperbolic it has to be larger in size than ε₂ in both, and no such range is 0.05 eV wide. Within that stretch it comes nearest at 4.09 eV, where ε is −0.52 + 11i across c and 0.56 + 13i along c."]}, "run_times": {"this_property": ["r²SCAN single point with independent-particle optics (18 atoms, 180 k-points, 45-point k-mesh for the optics, 263 bands, k·p interpolation between the k-points): 3.8 min on 4 vCPUs (Intel Xeon)."]}}